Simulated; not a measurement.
{"formula": "SnGeS2", "space_group": "P2_1/m", "property": "electric field gradients and quadrupole couplings", "method": {"name": "r²SCAN+rVV10", "program": "dft", "known_error": "In our tests on 74 crystals, 83 quadrupole couplings of various elements lay typically 10% from the measured ones, and within 25% four times in five, though small ones can be far off."}, "notes": ["The gradients are for atoms at rest. Vzz is the tensor's principal value of largest size. A coupling is the size of eQVzz/h, for the isotope's tabulated quadrupole moment Q (Stone, IAEA, INDC(NDS)-0833, 2021). A site's number counts its element's sites in the structure's order.", "Spin–orbit coupling is left out, which can move the gradients at and beside Sn. In our tests it moved some heavy elements' by next to nothing, and Bi's in Bi₂Se₃ by over half."], "caution": "Some of these results are doubtful; see the notes after them.", "structure": {"cell": {"a": 4.435, "b": 3.782, "c": 10.923, "beta": 90.21}, "sites": [["Sn", "2e", 0.1211, 0.25, 0.1258], ["Ge", "2e", 0.3606, 0.25, 0.6179], ["S", "2e", -0.0091, 0.25, 0.3589], ["S", "2e", 0.4813, 0.25, 0.8371]], "relaxed_in": "r²SCAN+rVV10", "starting_structure": "a calculated one from the Open Quantum Materials Database"}, "values": {"sites": {"Sn": {"Vzz_1e21_V_per_m2": -14.7, "asymmetry": 0.17}, "Ge": {"Vzz_1e21_V_per_m2": -8.15, "asymmetry": 0.39, "isotope": "73Ge", "quadrupole_coupling_size_MHz": 38.6, "highest_NQR_line_MHz": 6.35}, "S1": {"Vzz_1e21_V_per_m2": -6.06, "asymmetry": 0.49, "Vzz_axis": "at 71° to its shortest bond (to Ge)", "isotope": "33S", "quadrupole_coupling_size_MHz": 10.2, "highest_NQR_line_MHz": 5.29}, "S2": {"Vzz_1e21_V_per_m2": -4.05, "asymmetry": 0.87, "Vzz_axis": "at 56° to its shortest bond (to Ge)", "isotope": "33S", "quadrupole_coupling_size_MHz": 6.79, "highest_NQR_line_MHz": 3.8}}}, "ground_state": {"method": "r²SCAN+rVV10", "program": "dft", "energy_above_hull_meV_per_atom": 30, "magnetic_order": "none"}, "notes_on_the_results": {"notes": ["By Löwdin's projections, S1's p orbital along the axis of Vzz holds 1.63 electrons, and the two across it 1.44 each on average; S2's p orbital along the axis of Vzz holds 1.62 electrons, and the two across it 1.48 each on average. These counts move charge from anions to cations, so they compare only between sites with like neighbours, and to about 0.03 electron. In our tests an imbalance of under 0.2 electron followed the gradient poorly.", "Where the asymmetry is near 1, Vzz's sign and axis say little.", "The remaining notes are on the crystal's structure and ground state.", "Another structure of this formula, one from OQMD in space group Pmc2_1, lies 10 meV per atom below the crystal.", "At its size, the gap in r²SCAN+rVV10 is typically 20 to 40% too narrow, by our tests, and can be under half the real one."]}, "run_times": {"this_property": ["r²SCAN+rVV10 single point with electric field gradients (8 atoms, 200 k-points): 19 s on 4 vCPUs (AMD EPYC).", "r²SCAN+rVV10 single point (8 atoms, 200 k-points): 22 s on 4 vCPUs (AMD EPYC).", "Together these used 2.7 vCPU-minutes."]}}